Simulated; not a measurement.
{"formula": "Ca3Pt9SiB2", "space_group": "P-3m1", "property": "electric field gradients and quadrupole couplings", "method": {"name": "r²SCAN", "program": "dft", "known_error": "These runs use's own PAW data, which differ from the ground state's."}, "notes": ["The gradients are for atoms at rest. Vzz is the tensor's principal value of largest size. A coupling is the size of eQVzz/h, for the isotope's tabulated quadrupole moment Q (Stone, IAEA, INDC(NDS)-0833, 2021). A site's number counts its element's sites in the structure's order.", "Spin–orbit coupling is left out, which can move the gradients at and beside Pt. In our tests it moved some heavy elements' by next to nothing, and Bi's in Bi₂Se₃ by over half."], "caution": "Some of these results are doubtful; see the notes after them.", "values": {"sites": {"Ca1": {"Vzz_1e21_V_per_m2": 0.61, "asymmetry": 0.0, "isotope": "43Ca", "quadrupole_coupling_size_MHz": 0.602, "highest_NQR_line_MHz": 0.129}, "Ca2": {"Vzz_1e21_V_per_m2": 1.53, "asymmetry": 0.0, "isotope": "43Ca", "quadrupole_coupling_size_MHz": 1.51, "highest_NQR_line_MHz": 0.323}, "Pt1": {"Vzz_1e21_V_per_m2": -23.0, "asymmetry": 0.65, "Vzz_axis": "at 25° to its shortest bond (to B)"}, "Pt2": {"Vzz_1e21_V_per_m2": -19.9, "asymmetry": 0.09, "Vzz_axis": "at 21° to its shortest bond (to B)"}, "Si": {"Vzz_1e21_V_per_m2": -4.45, "asymmetry": 0.0}, "B": {"Vzz_1e21_V_per_m2": -0.25, "asymmetry": 0.0, "isotope": "11B", "quadrupole_coupling_size_MHz": 0.247, "highest_NQR_line_MHz": 0.123}}}, "structure": {"cell": {"a": 5.721, "c": 8.889}, "sites": [["Ca", "1a", 0, 0, 0], ["Ca", "2d", "1/3", "2/3", 0.3961], ["Pt", "3e", 0.5, 0, 0], ["Pt", "6i", 0.1613, 0.8387, 0.709], ["Si", "1b", 0, 0, 0.5], ["B", "2d", "1/3", "2/3", 0.8464]], "relaxed_in": "r²SCAN", "starting_structure": "a calculated one from the Alexandria database"}, "ground_state": {"method": "r²SCAN", "program": "dft", "energy_above_hull_meV_per_atom": 96, "magnetic_order": "none"}, "notes_on_the_results": {"notes": ["By Löwdin's projections in the DFT code, Pt1's d orbitals hold 8.98 electrons, and dxy + dx²−y² − (dxz + dyz)/2 − dz² is +0.29, with z along the axis of Vzz; Pt2's d orbitals hold 9.01 electrons, and dxy + dx²−y² − (dxz + dyz)/2 − dz² is +0.27, with z along the axis of Vzz. These counts move charge from anions to cations, so they compare only between sites with like neighbours, and to about 0.03 electron. A positive imbalance makes Vzz more positive, but uneven p orbitals, which aren't counted, often outweigh it.", "The gradient at Pt1 and Pt2 is what is left of large parts that cancel.", "At Ca1, Ca2, Si and B, a coarser mesh of k-points may change the gradient by up to a quarter, or by 0.04 × 10²¹ V/m² where it is small.", "We haven't compared a gradient at Pt1 and Pt2 with measurement, so the known error doesn't cover it."]}, "run_times": {"this_property": ["r²SCAN single point with electric field gradients (15 atoms, 847 k-points): 85 s on 4 vCPUs (Intel Xeon).", "r²SCAN single point with electric field gradients on a coarser k-mesh as a check (15 atoms, 450 k-points): 35 s on 4 vCPUs (Intel Xeon).", "r²SCAN single point (15 atoms, 450 k-points): 18 s on 16 vCPUs (Intel Xeon).", "Together these used 13 vCPU-minutes."]}}